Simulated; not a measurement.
{"title": "A matched pair for the selective deposition of Ga₂O₃: GaMe₃, with BuSH as the inhibitor, on Mo(110) and on SiO₂", "precursor": "GaMe₃ [trimethylgallium]", "inhibitor": "BuSH [butanethiol]", "co-reactant": "H₂O [water]", "series": ["Selective deposition: each precursor, after BuSH [butanethiol], on two surfaces. The first is bare Mo(110), and the second is amorphous SiO₂ with 4.1 OH per nm²"], "method": "Plane-wave PAW DFT, on periodic slabs. Learned potentials quenched any glass and proposed the poses and paths, and r²SCAN+rVV10 refined the lowest, so it gives the structures, bond lengths and charges. The other functionals' energies are single points on those structures, with hybrids only where the slab has a gap. A lower pose or path may exist, and only a few sorts of first reaction were searched. On a layer those were up to three sorts at what is left of the surface, and one attack on the inhibitor.", "known_errors": "Such calculations failed our test of whether they predict a measured selectivity. A kinetic rule, which we fixed beforehand, turned their energies into a call of growth on one surface, on the other, or with no selectivity. It was right for 22 of 50 published cases (44%), where always saying “no selectivity” is right for 25. Of the 25 selective cases it got 6 and had 3 backwards, and it called 9 of the other 25 selective. Where all the functionals agreed it was right for 19 of 38. On 24 further cases it got 11, as does that same guess. This tests the slabs, the energies and that rule together, and says nothing of any one energy's accuracy. The simpler comparisons of rates that are given here weren't tested themselves, and neither they nor the methods' agreement should be read as a forecast of whether or where a film grows. Each surface is one small, ideal patch, which is taken to stay as it is. A rate is that of the most reactive site that was found, however scarce, so a face with few such sites can seem as reactive as one with many. Steps, grain boundaries, dirt, later reactions, the precursor's decomposition in the gas and the growth of nuclei are left out, so a ratio of first steps' rates isn't a film's selectivity. This method's transition states missed our check against measurements: r²SCAN+rVV10 put 18 of 19, mostly of small molecules on silicon and metals, lower against the gas than experiments do, and was off by 0.38 eV on average (76% of their mean size, or 3.7 decades in a rate at 250 °C), and rev-vdW-DF2 by 0.30 eV (59%). A second check judged r²SCAN+rVV10's mean errors by pass marks that we fixed beforehand. Its measurements are mostly of small molecules, and its desorptions mostly of weakly bound ones, near 200 K. The 55 free-energy barriers to desorption from metals were 22% off, mostly too high, which passes, but is no better than guessing one value for all (rev-vdW-DF2 was 30% off, mostly too low, and misses). Without Au and Ag r²SCAN+rVV10's error is 32%, which would miss. The 31 on bare oxides and graphite were 18% off, which passes (rev-vdW-DF2 was 29% off, and misses). The 20 prefactors of desorption were 1.5 decades off, mostly too high, which only just passes, but is no better than guessing one value for all. The 16 free-energy barriers to a first reaction on metals were 26% off, mostly too low, which misses (rev-vdW-DF2 was 26% off, mostly too low, and misses). The 14 free-energy barriers to a layer's decomposition on metals were 51% off, mostly too high, which misses, and is no better than guessing one value for all (rev-vdW-DF2 was 50% off, and misses). The worst was four times too high, in a perfect layer that left its fragments no free site, and 3 more layers gave no value. The 10 chances that a precursor reacts at a collision were 4.2 decades off, too high in 8, which misses, and is no better than guessing one value for all (rev-vdW-DF2 was 4.0 decades off, too high in 8, and misses). About half of those references are our estimates from the dose that saturates a face, whereas the calculation is for its best site. The 12 chances that H₂ or CH₄ reacts at a collision with a metal were 1.6 decades off, too high in 12, which passes (rev-vdW-DF2 was 1.0 decades off, too high in 10, and passes). The 43 full layers' densities were 27% off, which misses. On metals the outcome was right for 42 of 43 molecules that react on heating, and 18 of 27 that leave whole, which misses. Another 5 of its slowest cases hadn't ended. No rate was checked for a precursor of Mo, Ru or Hf, on a native oxide, or for any precursor on a layer. The SiO₂ slab isn't in its lowest form. The values here count from the slab as it was prepared, unless they say otherwise.", "definitions": "Energies are electronic ones, in eV, with no zero-point term. A binding energy, a top and a reaction energy count from the surface and the molecule apart, and are negative where they lie lower. A reaction's top is its highest saddle, or what stands in for one, and its products may lie higher still. Its barrier is that top above the whole molecule's bound state, as it's given. No barrier was searched between that state and the gas or a path's start, so the desorption barrier is taken as the binding's size. A reaction's values are those of the site where its path was followed, and its product may lie lower at another. A table of the fastest reaction's rates takes each method's own fastest at each temperature. But on a layer each reaction's way in from the gas was followed too, and gives the top where it's the harder step. A layer's loss counts from the intact layer, with any co-reactant apart. It's that of one of the better-held molecules, so a weaker one may go sooner, and the last ones later. A method that has no value for it is given r²SCAN+rVV10's in the fates. Those and the uptakes are a freshly dosed layer's, before any co-reactant. A star marks what is bound to the surface, and ·H a molecule or ligand that has taken up a hydrogen.", "rates": {"about": "Rates are by transition-state theory, from each named method's energies on r²SCAN+rVV10's structures, with a value for each temperature. The spread is the range of the methods' logarithms. rev-vdW-DF2 and optB88-vdW are close kin, so their agreement shows little. Gases are ideal, with their translation, rigid rotation, symmetry number and spin. Calculated vibrations are r²SCAN+rVV10's harmonic ones, of the whole molecule and of the surface's light atoms that it engages. A small imaginary one counts as real, and any under 50 cm⁻¹ is raised to that. Estimated vibrations come from a rule of ours, which turns a gas's rigid motions into soft vibrations and is fitted to calculated ones, so their prefactors are only typical ones. On 919 calculated states, most of them outside that fit, it misses the free energy's thermal part by 12% on average (about 13-fold in a rate at 280 °C), and by far more with bulky ligands, so it's shifted to match a like calculated state where there is one. For a bulky precursor that is bonded or reacting on an insulator's layer, that shift instead comes from fits of ours to how tightly its structure is held, made on about 4,000 calculated states. With each face left out in turn, they miss those states' thermal part by 5% on average (about threefold in a rate at 250 °C). They're less sure in the most crowded states, and at a top that is no saddle. On a conductor's layer the same fits are used, and are less sure, since they were made on insulators. They're corrected there by half of their mean miss on the clean face, for that precursor or else for others. Every site is taken to cover 0.2 nm², to match the calculated one, to ignore its neighbours and to trap each molecule that strikes it while it's empty. Desorption follows from that by detailed balance. “At once” marks a constant over kT/h, about 10¹³ s⁻¹, where this theory fails and no spread is given. A reaction's rate is how fast an unreacted site is converted for good, if that were its only reaction. A product can fall back until its by-product leaves, or until a further step uses it up, which is assumed to take a second. Only the time that a site spends unreacted is counted, so a rate can exceed that step's. A reaction with no barrier, whose product lies below the bound molecule, is taken straight from the gas, with no wait as that molecule, so its rate is an upper limit. A layer's group that leaves as a molecule counts as lost only once it's in the gas. An H atom that splits off an arriving molecule on a metal is assumed not to return. The rate includes the wait for a molecule, so it can't exceed the collisions, and methods that all reach that limit may still differ on the barrier. Tunnelling, other conformers and a weakly bound molecule's free gliding are left out, so the spread isn't the whole error. These are single steps on an ideal face, and not rates of growth.", "celsius": [150, 250, 350], "pressures_Pa": {"precursor": 10, "inhibitor": 100, "co-reactant": 100}}, "surfaces": {"Mo(110)": {"is": "bare Mo(110)", "work_function_eV": {"r²SCAN+rVV10": 4.74}}, "SiO₂": {"is": "amorphous SiO₂ with 4.1 OH per nm²", "note": "This is one patch of 1.5 nm² of one glass, whose sites differ from each other and from other patches'. It has strained small rings, and hollows about 5 Å deep.", "slab's_band_edges_from_the_vacuum_eV": {"r²SCAN+rVV10": {"highest_filled": -8.15, "lowest_empty": -1.93}, "HSE06-D3(BJ)": {"highest_filled": -9.09, "lowest_empty": -1.75}}}}, "precursor_on_the_clean_surfaces": {"Mo(110)": {"cell": "1.12 nm², 64 atoms before the gas, 3×3 k-points and 510 eV", "doubts": ["Some of these results are doubtful; see the notes after them."], "whole_molecule": {"held_by": "3 bonds between its Ga and the face's Mo and 3 bonds between its C and the face's Mo", "shortest_distances_Å": {"its Ga to the face's Mo": 2.7, "its C to the face's Mo": 2.58}, "its_most_stretched_bond": "Ga–C, by 4%", "bader_charge_of_the_bound_molecule_e": -0.54, "binding_energy_eV": {"r²SCAN+rVV10": -1.99, "rev-vdW-DF2": -1.65, "optB88-vdW": -1.59, "spread": "0.40 eV (20%)"}, "vibrations": "calculated", "desorption": {"log10_prefactor_per_second_at_250_C": 19.2, "log10_rate_constant_per_second": {"r²SCAN+rVV10": [-4.3, 0.2, 3.2], "rev-vdW-DF2": [-0.3, 3.5, 6.0], "optB88-vdW": [0.5, 4.1, 6.5], "spread": [4.8, 3.9, 3.3]}}}, "fastest_reaction_by_r²SCAN+rVV10_at_250_C": {"equation": "GaMe₃ → GaMe₂* + Me*", "doubts": ["Some of these results are doubtful; see the notes after them."], "sort": "scission of its Ga–Me bond", "bader_charge_of_the_gas's_atoms_at_its_end_e": -0.86, "reaction_energy_eV": {"r²SCAN+rVV10": -2.89, "rev-vdW-DF2": -2.57, "optB88-vdW": -2.48, "spread": "0.41 eV (14%)"}, "vibrations": "calculated", "notes_on_the_results": {"doubts": ["No barrier was found on the path to its product, so its rate is an upper limit."]}}, "other_reactions": [{"equation": "GaMe₃ → C₃H₈Ga* + H*, by C–H scission", "r²SCAN+rVV10": {"reaction_energy_eV": -2.44}}], "notes_on_the_results": {"doubts": ["The search for poses also met a reacted state (GaMe₃ → GaCH₃* + CH₃* + CH₃*) at about -3.8 eV in r²SCAN+rVV10, below the bound molecule and every product on the surface that is given. No path to it is given, so the molecule may be held more firmly than these values and rates suggest."]}}, "SiO₂": {"cell": "1.45 nm², 101 atoms before the gas, 1×1 k-points and 540 eV", "whole_molecule": {"held_by": "1 bond between its Ga and the face's O", "shortest_distances_Å": {"its Ga to the face's O": 2.28}, "bader_charge_of_the_bound_molecule_e": 0.02, "binding_energy_eV": {"r²SCAN+rVV10": -0.8, "rev-vdW-DF2": -0.57, "optB88-vdW": -0.76, "HSE06-D3(BJ)": -0.73, "ωB97M-V": -0.8, "spread": "0.23 eV (29%)"}, "vibrations": "calculated", "desorption": {"log10_prefactor_per_second_at_250_C": 17.9, "log10_rate_constant_per_second": {"r²SCAN+rVV10": [9.7, 11.3, 12.3], "rev-vdW-DF2": [12.5, "at once", "at once"], "optB88-vdW": [10.2, 11.7, 12.7], "HSE06-D3(BJ)": [10.6, 12.0, 12.9], "ωB97M-V": [9.8, 11.4, 12.4], "spread": [2.8, null, null]}}}, "fastest_reaction_by_r²SCAN+rVV10_at_250_C": {"equation": "O–H* + GaMe₃ → O–GaMe₂* + CH₄", "sort": "exchange of its Me with the face's O–H", "lengths_at_its_top_Å": {"O–H, parting": 1.23, "Ga–C, parting": 2.15, "H–C, forming": 1.41, "Ga–O, forming": 3.04}, "reaction_energy_with_the_by_product_in_the_gas_eV": {"r²SCAN+rVV10": -1.68, "rev-vdW-DF2": -1.6, "optB88-vdW": -1.73, "HSE06-D3(BJ)": -1.64, "ωB97M-V": -1.62, "spread": "0.13 eV (8%)"}, "desorption_barrier_of_the_by_product_eV": {"r²SCAN+rVV10": 0.11, "rev-vdW-DF2": 0.07, "optB88-vdW": 0.12, "HSE06-D3(BJ)": 0.09, "ωB97M-V": 0.11, "spread": "0.05 eV (45%)"}, "vibrations": "calculated", "log10_prefactor_per_second_at_250_C": 12.7}}}, "inhibitor_on_the_clean_surfaces": {"Mo(110)": {"cell": "1.12 nm², 64 atoms before the gas, 3×3 k-points and 510 eV", "whole_molecule": {"held_by": "2 bonds between its S and the face's Mo", "shortest_distances_Å": {"its S to the face's Mo": 2.42}, "bader_charge_of_the_bound_molecule_e": -0.24, "binding_energy_eV": {"r²SCAN+rVV10": -2.05, "rev-vdW-DF2": -1.85, "optB88-vdW": -1.84, "spread": "0.21 eV (10%)"}, "vibrations": "calculated", "desorption": {"log10_prefactor_per_second_at_250_C": 18.1, "log10_rate_constant_per_second": {"r²SCAN+rVV10": [-5.5, -0.9, 2.1], "rev-vdW-DF2": [-3.1, 1.0, 3.7], "optB88-vdW": [-2.9, 1.1, 3.8], "spread": [2.6, 2.0, 1.7]}}}, "fastest_reaction_by_r²SCAN+rVV10_at_250_C": {"equation": "BuSH → SBu* + H*, by S–H scission", "sort": "scission of its S–H bond", "lengths_at_its_top_Å": {"S–H, parting": 1.41}, "bader_charge_of_the_gas's_atoms_at_its_end_e": -1.1, "vibrations": "calculated", "log10_prefactor_per_second_at_250_C": 12.3}, "other_reactions": [{"equation": "BuSH → C₄H₉S* + H*"}, {"equation": "BuSH → C₄H₉S* + H*, by C–H scission"}]}, "SiO₂": {"cell": "1.45 nm², 101 atoms before the gas, 1×1 k-points and 540 eV", "whole_molecule": {"held_by": "2 hydrogen bonds between its S and the face's H", "shortest_distances_Å": {"its S to the face's H": 2.17}, "bader_charge_of_the_bound_molecule_e": 0.09, "binding_energy_eV": {"r²SCAN+rVV10": -0.94, "rev-vdW-DF2": -0.9, "optB88-vdW": -1.14, "HSE06-D3(BJ)": -1.03, "ωB97M-V": -0.94, "spread": "0.24 eV (26%)"}, "vibrations": "calculated", "desorption": {"log10_prefactor_per_second_at_250_C": 17.4, "log10_rate_constant_per_second": {"r²SCAN+rVV10": [7.6, 9.5, 10.8], "rev-vdW-DF2": [8.1, 9.9, 11.1], "optB88-vdW": [5.2, 7.5, 9.1], "HSE06-D3(BJ)": [6.5, 8.6, 10.0], "ωB97M-V": [7.6, 9.5, 10.8], "spread": [2.9, 2.4, 2.0]}}}, "fastest_reaction_by_r²SCAN+rVV10_at_250_C": {"equation": "OH* + BuSH → SBu* + H₂O", "sort": "condensation of its S–H with the face's O–H group", "lengths_at_its_top_Å": {"S–H, parting": 1.68, "Si–O, parting": 1.74, "H–O, forming": 1.16, "Si–S, forming": 2.47}, "desorption_barrier_of_the_by_product_eV": {"r²SCAN+rVV10": 0.2, "rev-vdW-DF2": 0.06, "optB88-vdW": 0.13, "HSE06-D3(BJ)": 0.06, "ωB97M-V": 0.17, "spread": "0.14 eV (70%)"}, "vibrations": "calculated", "log10_prefactor_per_second_at_250_C": 11.9}, "other_reactions": [{"equation": "BuSH → SBu* + H*, by S–H scission, opening one of the face's Si–O bonds", "notes_on_the_results": {"doubts": ["At 250 °C its product mostly falls back.", "A path with a saddle 0.12 eV lower was passed over, for its poorer product or its other stages."]}}]}}, "inhibitor_layers": {"Mo(110)": {"form": "a layer of C₄H₉S from BuSH, held by S–Mo bonds (BuSH → C₄H₉S* + ½ H₂)", "molecules_in_the_cell": 9, "molecules_per_nm2": 5.9, "height_Å": 7.8, "bonds_to_the_face": {"S–Mo": {"for_each_molecule": 3.0, "mean_Å": 2.52}}, "share_of_the_face_hidden_from_above": 1.0, "widest_opening_from_above_Å": 0.0, "widest_opening_with_one_missing_Å": 0.5, "energy_of_adding_the_first_eV": {"r²SCAN+rVV10": -3.02, "rev-vdW-DF2": -2.81, "optB88-vdW": -2.8, "spread": "0.22 eV (7%)"}, "loss_by_heat": {"equation": "C₄H₉S* → C₄H₉* + S*", "doubts": ["Some of these results are doubtful; see the notes after them."], "reaction_energy_eV": {"r²SCAN+rVV10": -0.21, "rev-vdW-DF2": -0.24, "optB88-vdW": -0.14, "spread": "0.10 eV (48%)"}, "vibrations": "calculated and estimated", "notes_on_the_results": {"doubts": ["By r²SCAN+rVV10 at 250 °C its product mostly falls back, so its rate of crossing is an upper limit on its decomposing by this path.", "In C₄H₉S* → C₄H₉* + S* nothing was followed to the gas. Its products were reached by no joined path, and may still lie far above their lowest places. So the molecule may decompose nearly as fast as it crosses that top.", "Its reaction energy is that of a lower form of the product, to which no way was calculated.", "The layer is crowded, in that its weakest molecule gains 0.7 eV less than a lone one in r²SCAN+rVV10. Any one molecule's loss can relieve that, so a fast loss may only thin the layer."]}}, "loss_by_H₂O": {"equation": "C₄H₉S* + H₂O → BuSH + OH*", "doubts": ["Some of these results are doubtful; see the notes after them."], "note": "In r²SCAN+rVV10 its top is crossed far faster than this, and the rate is set by the escape of what leaves.", "reaction_energy_with_the_by_product_adsorbed_eV": {"r²SCAN+rVV10": 0.27, "rev-vdW-DF2": 0.34, "optB88-vdW": 0.27, "spread": "0.07 eV (26%)"}, "reaction_energy_with_the_by_product_in_the_gas_eV": {"r²SCAN+rVV10": 1.65, "rev-vdW-DF2": 1.54, "optB88-vdW": 1.65, "spread": "0.11 eV (7%)"}, "vibrations": "calculated", "log10_rate_per_molecule_per_second": {"r²SCAN+rVV10": [-10.8, -7.2, -4.8], "rev-vdW-DF2": [-9.4, -6.1, -3.9], "optB88-vdW": [-10.8, -7.2, -4.8], "spread": [1.4, 1.1, 0.9]}, "notes_on_the_results": {"doubts": ["A stretch of its way has no located saddle, and a higher one may lie there.", "This is of H₂O's binding. No bound state of the whole molecule was found.", "The layer is crowded, in that its weakest molecule gains 0.7 eV less than a lone one in r²SCAN+rVV10. Any one molecule's loss can relieve that, so a fast loss may only thin the layer."]}}}, "SiO₂": {"form": "a layer of C₄H₉S from BuSH, held by S–Si bonds, in place of some of the face's OH (BuSH + OH* → C₄H₉S* + H₂O)", "molecules_in_the_cell": 5, "molecules_per_nm2": 3.4, "height_Å": 3.5, "bonds_to_the_face": {"S–Si": {"for_each_molecule": 1.0, "mean_Å": 2.11}}, "share_of_the_face_hidden_from_above": 0.94, "widest_opening_from_above_Å": 1.6, "widest_opening_with_one_missing_Å": 2.4, "face's_protons_left_in_the_cell": {"O–H": 1}, "energy_of_adding_the_first_eV": {"r²SCAN+rVV10": 0.24, "rev-vdW-DF2": 0.19, "optB88-vdW": 0.06, "HSE06-D3(BJ)": 0.06, "ωB97M-V": 0.2, "spread": "0.18 eV (75%)"}, "notes_on_the_results": {"doubts": ["By r²SCAN+rVV10 this form wouldn't be taken up in 100 s at 100 Pa and then stay for a second, between 100 and 300 °C, so the layer may not form.", "At 200 °C, with the inhibitor at 100 Pa and what it gives off at 0.1 Pa, this layer's free energy is about 1.7 eV a cell above that of the clean face, by r²SCAN+rVV10 and a lone molecule's thermal terms. So it would fill only with more of the inhibitor, or less of that gas."]}}}, "precursor_on_a_full_layer": {"Mo(110)": {"note": "These take the layer as given, though r²SCAN+rVV10 doesn't show it to stay at 150 or 250 or 350 °C.", "cell": "1.54 nm², with 214 atoms in the slab and its layer, 2×2 k-points and a cutoff of 510 eV", "whole_molecule": {"held_by": "no bond or hydrogen bond, going by distances", "shortest_distances_Å": {"its Ga to an inhibitor's H": 2.56}, "height_of_its_Ga_above_the_undisturbed_layer's_highest_heavy_atom_Å": 2.7, "bader_charge_of_the_bound_molecule_e": 0.0, "binding_energy_eV": {"r²SCAN+rVV10": -0.41, "rev-vdW-DF2": -0.35, "optB88-vdW": -0.51, "spread": "0.16 eV (39%)"}, "vibrations": "estimated", "desorption": {"log10_rate_constant_per_second": {"r²SCAN+rVV10": [12.6, "at once", "at once"], "rev-vdW-DF2": ["at once", "at once", "at once"], "optB88-vdW": [11.4, 12.3, 12.9]}}}, "fastest_reaction_by_r²SCAN+rVV10_at_250_C": {"equation": "GaMe₃ → C₃H₈Ga* + H*, by C–H scission", "doubts": ["Some of these results are doubtful; see the notes after them."], "sort": "scission of one of its C–H bonds", "lengths_at_its_top_Å": {"C–H, parting": 1.33}, "reaction_energy_eV": {"r²SCAN+rVV10": 0.95, "rev-vdW-DF2": 1.28, "optB88-vdW": 1.37, "spread": "0.42 eV (44%)"}, "vibrations": "estimated", "log10_prefactor_per_second_at_250_C": 7.7, "notes_on_the_results": {"doubts": ["By r²SCAN+rVV10 at 250 °C its H could return within a second, so its rate holds only if that H is carried off.", "Its saddle wasn't followed down to the reactants and the products."]}}}, "SiO₂": "It wasn't calculated, since this layer isn't shown to stay at any of these temperatures, by any of the methods."}, "precursor_on_a_layer_with_one_molecule_missing": {"Mo(110)": {"note": "These take the layer as given, though r²SCAN+rVV10 doesn't show it to stay at 150 or 250 or 350 °C.", "cell": "1.54 nm², with 200 atoms in the slab and its layer, 2×2 k-points and a cutoff of 510 eV", "whole_molecule": {"held_by": "no bond or hydrogen bond, going by distances", "shortest_distances_Å": {"its Ga to an inhibitor's H": 3.01}, "height_of_its_Ga_above_the_undisturbed_layer's_highest_heavy_atom_Å": 2.2, "bader_charge_of_the_bound_molecule_e": 0.0, "binding_energy_eV": {"r²SCAN+rVV10": -0.37, "rev-vdW-DF2": -0.36, "optB88-vdW": -0.55, "spread": "0.19 eV (51%)"}, "vibrations": "estimated", "desorption": {"log10_rate_constant_per_second": {"r²SCAN+rVV10": ["at once", "at once", "at once"], "rev-vdW-DF2": ["at once", "at once", "at once"], "optB88-vdW": [10.9, 11.9, 12.6]}}}}, "SiO₂": "It wasn't calculated, since this layer isn't shown to stay at any of these temperatures, by any of the methods."}, "comparison": {"about": "These are calculated steps on ideal slabs, and no forecast of whether or where a film grows, even where the methods agree. A rule that we built on such steps called 22 of 50 published cases of selective deposition rightly (44%), where always saying “no selectivity” gets 25. What follows comes from the same states as the rates above. The precursor's uptake is how often an empty site gains it for at least a second. Where the bound molecule stays that long, every collision is assumed to count, less any that a calculated saddle before that state turns back. Otherwise it's the collisions times the chance of its likeliest reaction that leaves its central atom there. It has a range where a product can fall back or carry that atom off, or where the whole molecule, if it ignored its neighbours, would fill most sites but leaves within a second, as the further step that uses that state up takes a second or no time. Where r²SCAN+rVV10 has a by-product leave within that second, its calculated exit is the further step, and gives no range. By our own criterion the inhibitor stays where a lone molecule takes the layer's form within 100 s at 100 Pa, and then can't return to the gas within a second. A form that loses an H to a metal, or an acidic one to a bare metallic nitride's N or a metal's adsorbed O (whose hop to the metal is assumed), stays instead unless it's over 0.2 eV uphill in free energy, with that H adsorbed or gone as H₂ at 0.1 Pa, and always where we lack the H's energy. The layer is then taken to be complete, unless heat removes one of its molecules, or takes one over the top of a scission on a metal (other than a β hydrogen's), within a second, which may only thin it, and the precursor then has no rate. Nor has it where a form that wouldn't last crosses such a top, or loses one of two fragments other than H, sooner than it returns to the gas. Otherwise, where no form stays the surface is taken to be clean, though a few molecules may still break there, and where only another form does, whose layer wasn't calculated, the precursor has no rate. A layer is full by our own cut-off on what a further molecule gains, and a missing molecule's site is as it was before the inhibitor came. Further bonds, cross-links and reactions of a molecule's leftover ligands are left out, and only a few sorts of loss were searched. A form that has given off a by-product is assumed not to return, though on a hydroxylated oxide it might, by taking a neighbouring OH's proton.", "the_inhibitor's_fate": {"Mo(110)": {"r²SCAN+rVV10": ["thins or decomposes", "thins or decomposes", "thins or decomposes"], "rev-vdW-DF2": ["thins or decomposes", "thins or decomposes", "thins or decomposes"], "optB88-vdW": ["thins or decomposes", "thins or decomposes", "thins or decomposes"]}, "SiO₂": {"r²SCAN+rVV10": ["reacts too slowly to stay", "reacts too slowly to stay", "reacts too slowly to stay"], "rev-vdW-DF2": ["reacts too slowly to stay", "reacts too slowly to stay", "reacts too slowly to stay"], "optB88-vdW": ["reacts too slowly to stay", "reacts too slowly to stay", "reacts too slowly to stay"], "HSE06-D3(BJ)": ["reacts too slowly to stay", "reacts too slowly to stay", "reacts too slowly to stay"], "ωB97M-V": ["reacts too slowly to stay", "reacts too slowly to stay", "reacts too slowly to stay"]}}, "log10_of_the_precursor's_uptake_on_Mo(110)_over_that_on_SiO₂": {"without the inhibitor": {"r²SCAN+rVV10": [0.4, 1.1, 1.8], "rev-vdW-DF2": [1.4, 2.1, 2.6], "optB88-vdW": [0.1, 0.7, 1.3], "spread": [1.3, 1.4, 1.3]}}, "at_250_C": {"without the inhibitor": "By r²SCAN+rVV10, on Mo(110) the precursor is taken up by reacting (GaMe₃ → GaMe₂* + Me*), at about 10^4 s⁻¹. On Mo(110) DFT didn't search for a barrier on the way to that path's start, so the rate may be too high. On SiO₂ the precursor is taken up by reacting (O–H* + GaMe₃ → O–GaMe₂* + CH₄), at about 10^3 s⁻¹. Its calculated uptake is at least tenfold faster on Mo(110) by r²SCAN+rVV10 and rev-vdW-DF2, but within tenfold on the two by optB88-vdW. It's over 1 s⁻¹ on both by all 3 methods."}}, "run_times": {"about": "Measured hours of all the calculations that this pair draws on, most of which other records share. A card is a GPU.", "programs": ["dft", "dft", "PET-MAD-S 1.6.0", "simple-dftd3 1.7"], "r²SCAN+rVV10": {"core_hours": 1485.63}, "rev-vdW-DF2": {"core_hours": 300.34}, "optB88-vdW": {"core_hours": 296.62}, "HSE06-D3(BJ)": {"core_hours": 7.3, "card_hours": 0.09}, "ωB97M-V": {"core_hours": 45.64, "card_hours": 0.16}, "searches, and other runs": {"core_hours": 744.12, "card_hours": 0.26}}}